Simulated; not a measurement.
{"formula": "C14H14BrNO3", "space_group": "P-1", "property": "refractive index and optical absorption", "method": {"name": "r²SCAN+rVV10 by independent particles, moved to HSE06's gap, without excitons, local fields, phonons or spin–orbit coupling", "program": "dft", "known_error": "In our tests on three crystals of molecules or rare-gas atoms the refractive index was 6 to 9% too high, partly because their relaxed cells are denser than the measured ones."}, "notes": ["Local fields, which are strong in a molecule or a molecular ion, would lower the index most along its bonds, and can halve the birefringence, though they hardly changed a carbonate's.", "The onsets rest on HSE06's gap, which is too narrow in such crystals, and leave out excitons, which lower a real edge and so take back much of that error, or reverse it. In our two tests, that gap lay 0.3 and 0.4 eV above the measured edge of absorption.", "Coordinates of k are in the reciprocal axes of the conventional cell.", "The remaining notes are on the crystal's structure and ground state.", "In a crystal of molecules, the gap in r²SCAN+rVV10 was typically 35 to 45% narrower than by G₀W₀ in our tests."], "structure": {"cell": {"a": 6.343, "b": 9.164, "c": 11.586, "alpha": 104.51, "beta": 100.18, "gamma": 94.72}, "sites": [["C", "2i", -0.0154, 0.0048, 0.277], ["C", "2i", 0.0767, 0.2334, 0.4582], ["C", "2i", 0.0858, 0.8494, 0.6564], ["C", "2i", 0.1485, 0.7369, 0.7314], ["C", "2i", 0.2172, 0.5562, 0.912], ["C", "2i", 0.2379, 0.7145, 0.9418], ["C", "2i", 0.2522, 0.4861, 0.0054], ["C", "2i", 0.2611, 0.2476, 0.053], ["C", "2i", 0.2952, 0.7992, 0.065], ["C", "2i", 0.3078, 0.5669, 0.1287], ["C", "2i", 0.3283, 0.7263, 0.1557], ["C", "2i", 0.3205, 0.3286, 0.1789], ["C", "2i", 0.3439, 0.483, 0.2178], ["C", "2i", 0.4071, 0.5635, 0.3497], ["H", "2i", 0.0258, 0.3379, 0.5068], ["H", "2i", 0.0389, 0.9396, 0.341], ["H", "2i", 0.1094, 0.1586, 0.5173], ["H", "2i", 0.1408, 0.0673, 0.7963], ["H", "2i", 0.1218, 0.0333, 0.2374], ["H", "2i", 0.1752, 0.488, 0.8188], ["H", "2i", 0.228, 0.264, 0.4314], ["H", "2i", 0.2033, 0.9102, 0.8902], ["H", "2i", 0.3123, 0.922, 0.0866], ["H", "2i", 0.2714, 0.6148, 0.3824], ["H", "2i", 0.3526, 0.26, 0.2421], ["H", "2i", 0.3729, 0.7935, 0.2497], ["H", "2i", 0.4585, 0.485, 0.4023], ["H", "2i", 0.4606, 0.3447, 0.6331], ["O", "2i", 0.1453, 0.6029, 0.6797], ["O", "2i", 0.2293, 0.3314, 0.9698], ["O", "2i", 0.2368, 0.1094, 0.012], ["N", "2i", 0.2006, 0.7963, 0.8549], ["Br", "2i", 0.3644, 0.9073, 0.6049]], "relaxed_in": "r²SCAN+rVV10", "starting_structure": "a measured one from the Crystallography Open Database"}, "values": {"refractive_index_at_long_wavelengths": 1.83, "electronic_permittivity": 3.35, "refractive_index_at_589_nm": 1.92, "refractive_index_at_589_nm_by_polarisation": {"along a": 1.63, "at 41° from c": 1.91, "at 25° from b": 2.17}, "birefringence_at_long_wavelengths": 0.414, "birefringence_at_589_nm": 0.545, "abbe_number": 11, "onset_of_direct_absorption_at_1_per_μm_eV": 3.43, "onset_above_band_gap_eV": 0.05, "onset_of_direct_absorption_at_10_per_μm_eV": 3.48, "direct_absorption_at_589_nm_per_μm": 0, "efficiency_of_an_ideal_solar_cell_0.5_μm_thick_by_direct_absorption_percent": 1.5}, "ground_state": {"method": "r²SCAN+rVV10", "program": "dft", "energy_above_hull_meV_per_atom": 200, "magnetic_order": "none"}, "notes_on_the_results": {"notes": ["Every transition is moved up by 0.68 eV, which makes the least direct gap 3.43 eV, as in HSE06. The band gap in HSE06 is 3.38 eV, and without phonons nothing is absorbed between the two.", "The transition across r²SCAN+rVV10's least direct gap, at a point near k = (0, −0.16, 0.28), is weak: its Kane energy 2|p|²/m is 0.10 eV, as a mean over polarisations. The first transition at that point whose mean Kane energy is 1 eV or more lies 0.13 eV higher. But absorption is strong just above that gap, so the transition across the least direct gap doesn't describe the edge.", "Some polarisation reaches 1 per μm at 3.43 eV, and at 3.63 eV all of them do, a spread of 0.19 eV. The first polarisation lies at 28° from b and the last at 49° from c, 90° apart.", "Up to 10 eV, the mean ε₂, smoothed by 0.1 eV, has 6 peaks, of which the lowest in energy and the most prominent are 5.5 at 3.7 eV, 2.7 at 5.4 eV, 1.7 at 6.2 eV and 1.9 at 8.1 eV.", "The remaining notes are on the crystal's structure and ground state.", "Its volume ends 7% smaller than in the measured structure from which it began. The calculation leaves out thermal and zero-point expansion."]}, "run_times": {"this_property": ["HSE06 single point with band energies (66 atoms, 20 k-points, bands at 11 k-points): 62 s on 32 vCPUs (Intel Xeon).", "r²SCAN+rVV10 single point with independent-particle optics (66 atoms, 30 k-points, 256 bands, k·p interpolation between the k-points): 50 s on 16 vCPUs (AMD EPYC).", "r²SCAN+rVV10 single point with independent-particle optics (66 atoms, 30 k-points, 1 k-point for the optics, 92 empty bands): 38 s on 16 vCPUs (AMD EPYC).", "Together these used 57 vCPU-minutes."]}}